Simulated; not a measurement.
{"formula": "CuAuIn2S4", "space_group": "Fmm2", "property": "large polarons", "method": {"name": "r²SCAN, by Fröhlich's model and Feynman's solution of it, from the band masses, the Born charges and the vibrations at Γ", "program": "dft", "known_error": "In our tests on six simple semiconductors and halides, the electrons' coupling lay within 20% of the value that follows from measurements in five (listed by Devreese, arXiv:cond-mat/0004497) and was half of it in CuCl (whose measured phonon we took from memory), and holes, edges of d or f bands and compounds of Pb, Bi or Po weren't tested."}, "notes": ["Spin–orbit coupling is left out. Where an edge is made of the levels of Au or In, other than s levels, it can change that carrier's mass severalfold, and the other values change with the mass.", "Masses are in electron masses, at the polar phonons' energy from each band edge, and α is the Fröhlich coupling. The model leaves out short-range forces, which can trap a carrier whatever its α.", "Here k is in the reciprocal vectors of the cell that is given.", "The remaining notes are on the crystal's structure and ground state.", "r²SCAN puts Cu's and Ag's filled d levels too high, so such a compound's gap is typically 0.6 to 1.1 eV too narrow, and can close."], "caution": "Some of these results are doubtful; see the notes after them.", "values": {"electron_frohlich_coupling": 0.569, "electron_polaron_binding_meV": 13, "electron_polaron_mass_m_e": 0.24, "hole_frohlich_coupling": 1.63, "hole_polaron_binding_meV": 38, "hole_polaron_mass_m_e": 2.4, "mean_longitudinal_polar_phonon_meV": 23}, "structure": {"cell": {"a": 7.994, "b": 7.987, "c": 11.441}, "sites": [["Cu", "4a", 0, 0, 0], ["Au", "4a", 0, 0, 0.4008], ["In", "8b", 0.25, 0.25, 0.2263], ["S", "8c", 0, 0.2469, 0.0972], ["S", "8d", 0.2151, 0, 0.8612]], "relaxed_in": "r²SCAN", "starting_structure": "a calculated one from the Alexandria database"}, "ground_state": {"method": "r²SCAN", "program": "dft", "energy_above_hull_meV_per_atom": 51, "magnetic_order": "none"}, "notes_on_the_results": {"notes": ["ε∞ is 7.58 and ε₀ is 11.6, and 1/ε∞ − 1/ε₀, as a mean over directions, is 0.0461. The longitudinal polar modes that screen most lie between 7 and 40 meV. One mean stands for them only roughly.", "Electrons, at Γ: the conductivity mass is 0.22, and α uses ⟨√m⟩² = 0.22. Summed over the polar modes, α is 0.57, and with a mean phonon of 23 meV the length √(ħ/2mω) is 27.2 Å. The polaron is bound by 13.2 meV, and its mass is 0.24.", "Holes, at Γ: the conductivity mass is 1.7, and α uses ⟨√m⟩² = 1.9. Summed over the polar modes, α is 1.63, and with a mean phonon of 23 meV the length √(ħ/2mω) is 9.4 Å. The polaron is bound by 38.0 meV, and its mass is 2.4. With the band's anisotropy, the coupling is taken to add to the polaron's mass as α = 2.00 would in a round band. By direction and band, the masses run from about 0.92 to 5.4 or more, so one mass stands for them only roughly. Another valley at the zone-boundary point k = (0, 1, 0), 0.14 eV further from the gap, is left out.", "With so narrow a calculated gap, ε∞ and a light band's mass can be far off, and the polarons' values with them."]}, "run_times": {"this_property": ["r²SCAN DFPT Γ-point phonons, permittivity and Born charges with their ground state (8 atoms, 128 k-points, 432-point k-mesh for the density and further k-points of its own for the field's response): 2.1 min on 16 vCPUs (Intel Xeon).", "r²SCAN single point with band energies, 4 runs (8 atoms, 128 k-points): from 18 s (bands at 4 k-points) to 39 s (bands at 56 k-points) on 4 vCPUs (Intel Xeon), summing to 95 s.", "Together these used 40 vCPU-minutes."]}}